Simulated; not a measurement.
{"formula": "Rb2BaMnI6", "space_group": "R-3", "property": "orbital make-up of the electronic states", "method": {"name": "r²SCAN+U+rVV10 (U = 1.7 eV on Mn), with Löwdin's projections of the states", "program": "our DFT code", "known_error": "In our tests on eleven compounds of Cr to Ni, VASP's U, which acts on other orbitals than our DFT code's, gave the d states 1 to 9 points more of the valence edge, in one made the lowest empty state another band's, and moved the d states' centre up by up to 0.4 eV and the anion's p down by up to 0.6 in the five where those were compared, while another choice of orbitals often changes a share by 10 to 60% of itself."}, "notes": ["Our DFT code projects the states on free atoms' orbitals, made orthogonal by Löwdin's method, and our own script averages over energy, so counts and shares are approximate.", "A shell's centre is the mean energy of the middle 80% of its filled states, over all its element's atoms, and its marks are the means around their 10% and 90% points. Its count includes its share of the bonds, so a formally empty shell has one too.", "Energies are from the valence-band top, and states are counted down to −12 eV, or −17 for Rb 4p, Ba 5p and I 5p. A shell may have gaps between its marks, so its centre is a mean and needn't be a level. Weight in a distant band can pull a mark far out, and the centre too.", "The U lowers the filled states of the shell that it acts on and raises the empty ones, so these figures depend on its size.", "The shares of the highest filled and the lowest empty state are means over any states that are degenerate with them. Those within 0.3 eV can differ, since a flatter band nearby can outweigh that state.", "The rest of the states lies in shells that aren't named, such as most elements' outer s, or in no orbital, as between the atoms. Most metals' empty p shells aren't projected on, so their neighbours' counts and shares take in part of that weight.", "The empty d shell of Ba is projected on for the shares, and not for the counts.", "The d shell of Ba is wide enough to take in part of the neighbours' states, so its weight in the filled states can be too high.", "These states are calculated without spin–orbit coupling, which would split Ba 5p, I 5p and Rb 4p.", "The remaining notes are on the crystal's structure and ground state.", "In our tests on five chlorides and bromides, the gap in r²SCAN with a U was up to 1.5 eV too narrow.", "With spin–orbit coupling a gap in r²SCAN+U+rVV10 is usually too narrow, so it needn't be nearer the real one than the gap without.", "r²SCAN+U+rVV10 can choose the wrong magnetic order, or give one to a crystal that really has none."], "caution": "The crystal's structure or ground state is in some doubt; see the notes after the results.", "values": {"filled_shells": {"Rb 4p": {"electrons_per_atom": 6.0, "centre_eV": -9.88, "lower_mark_eV": -9.9, "upper_mark_eV": -9.8}, "Ba 5p": {"electrons_per_atom": 6.0, "centre_eV": -12.21, "lower_mark_eV": -12.4, "upper_mark_eV": -11.0}, "Mn 3d": {"electrons_per_atom": 5.3, "centre_eV": -3.51, "lower_mark_eV": -3.8, "upper_mark_eV": -1.6}, "I 5p": {"electrons_per_atom": 5.7, "centre_eV": -1.04, "lower_mark_eV": -2.3, "upper_mark_eV": -0.2}}, "shares_within_0.3_eV_of_the_valence_band_top_percent": {"I 5p": 93, "Mn 3d": 4, "Ba 5d": 1, "the rest": 2}, "shares_within_0.3_eV_of_the_conduction_band_bottom_percent": {"Mn 3d": 67, "Ba 5d": 10, "I 5p": 4, "the rest": 18}, "shares_of_the_highest_filled_state_percent": {"I 5p": 90, "Mn 3d": 8, "Ba 5d": 1, "the rest": 2}, "shares_of_the_lowest_empty_state_percent": {"Mn 3d": 70, "Ba 5d": 14, "I 5p": 1, "the rest": 15}}, "structure": {"cell": {"a": 8.786, "c": 20.278}, "sites": [["Rb", "6c", 0, 0, 0.2714], ["Ba", "3a", 0, 0, 0], ["Mn", "3b", 0, 0, 0.5], ["I", "18f", 0.0347, 0.426, 0.2479]], "relaxed_in": "r²SCAN+U+rVV10 (U = 1.7 eV on Mn)", "starting_structure": "a calculated one from the Alexandria database"}, "ground_state": {"method": "r²SCAN+U+rVV10", "program": "our DFT code", "energy_above_hull_meV_per_atom": 66, "magnetic_order": "antiferromagnetic"}, "notes_on_the_results": {"notes": ["The highest energy at which Rb 4p holds most of the states is −9.82 eV, and the next band begins 6.00 eV above that. The highest energy at which Ba 5p holds most of the states is −12.32 eV, and the next band begins 0.65 eV above that.", "The remaining notes are on the crystal's structure and ground state.", "The spins lie 8.5 Å or more apart and hardly couple, so they would be paramagnetic at all but the lowest temperatures.", "The ground state's band edges weren't searched for again with spin–orbit coupling, so its gap with that may be too wide."]}, "run_times": {"this_property": ["Our DFT code, r²SCAN+U+rVV10 single point with density of states, 2 runs (20 atoms, 4×4×4 k-mesh, 8×8×8 k-mesh for the density of states, spin-polarised): 3.9 to 5.0 min each on 16 vCPUs (Intel Xeon).", "Of these, the runs added for the analysis of the shells (methods run: r²SCAN+U+rVV10) used 79 vCPU-minutes.", "Of these, the runs added for the analysis of the band edges (methods run: r²SCAN+U+rVV10) used 63 vCPU-minutes.", "A calculation may also rest on runs that weren't added for it."]}}